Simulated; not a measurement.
{"formula": "BiI3", "space_group": "R-3", "property": "relaxed structure and ground state", "method": {"name": "r²SCANh", "program": "dft", "in_general": "The crystal is relaxed with density functional theory in a plane-wave PAW code, using r²SCANh, a hybrid of r²SCAN with a tenth of exact exchange, with spin. DFT starts from a learned potential's guess (PET-MAD or PET-OMat) where that lies near the starting structure, and from the starting structure too where the guess goes far. A few collinear magnetic orders are tried wherever a moment survives, and the relaxation keeps the starting symmetry unless such an order lowers it. All this is at 0 K, for perfectly ordered crystals, without zero-point energy, spin–orbit coupling, a Hubbard U or long-range dispersion forces. Here r²SCAN relaxes each crystal first and searches its magnetic orders. r²SCANh then relaxes it again on a coarser k-mesh, and its energy is corrected to the usual mesh by the change that r²SCAN shows between the two. That leaves an error of about 2 meV per atom in an insulator, and up to 20 in a metal. Where both functionals give a crystal no moments and a gap of over 0.15 eV, and r²SCAN shows that the coarser mesh displaces its structure, that is corrected in the same way.", "caveats": ["Spin–orbit coupling, which is left out, may narrow this gap. In our tests on 266 insulators with bismuth, pooled over methods from PBE and r²SCAN to hybrids and G₀W₀, it took 0.45 eV off the gap in the median, and up to 1.7."]}, "structure": {"cell": {"a": 7.682, "c": 21.727}, "sites": [["Bi", "6c", 0, 0, 0.1668], ["I", "18f", 0.0132, 0.3348, 0.9163]], "relaxed_in": "r²SCANh", "starting_structure": "a measured one from the Crystallography Open Database", "before_relaxation": {"space_group": "R-3", "cell": {"a": 7.516, "c": 20.718}, "sites": [["Bi", "6c", 0, 0, 0.1667], ["I", "18f", 0.002, 0.3415, 0.9195]]}}, "values": {"volume_Å3_per_atom": 46.27, "density_g_per_cm3": 5.29, "formation_energy_eV_per_atom": -0.541, "band_gap_eV": 3.29, "least_direct_gap_eV": 3.33, "magnetic_order": "none"}, "measured": ["Measured at an unlisted temperature: a = 7.516 Å and c = 20.718 Å (Zeitschrift für Kristallographie 123, 67, 1966; COD 8104287). The relaxed volume is 9.6% larger. In the measured cell, the relaxed fractional coordinates put every atom within 0.14 Å of its measured place."], "notes_on_the_results": {"notes": ["Relaxed BiI₃: space group R-3, 8 atoms in the primitive cell, 46.27 Å³ per atom, 5.29 g/cm³", "Neighbours: Bi has 6 I (3 at 3.08 and 3 at 3.10 Å) [BiI₆ octahedron]. I has 2 Bi at 3.08 and 3.10 Å (92° apart).", "The strongest bonds, judged by their lengths, form layers, and the shortest contact between those is I–I at 4.43 Å.", "Formation energy: −0.541 eV per atom, from rhombohedral Bi (space group R-3m) and solid I₂ (space group Cmce).", "Magnetism: no moments.", "r²SCAN had relaxed the crystal to 46.47 Å³ per atom.", "Band gap (r²SCANh): 3.29 eV, indirect, from a point near k = (0.08, 0.11, 0.86) to the zone-boundary point k = (0, 0, 1.5). At their nearest, the two edges' k-points lie 0.24 Å⁻¹ apart. The least direct gap is 3.33 eV, at a point near k = (0, 0, 1.25). Spin–orbit coupling, which is left out, may narrow this gap. In our tests on 266 insulators with bismuth, pooled over methods from PBE and r²SCAN to hybrids and G₀W₀, it took 0.45 eV off the gap in the median, and up to 1.7. On this structure r²SCAN's gap is 2.82 eV, and its least direct gap is 2.87 eV. Here k is in the reciprocal axes of the conventional cell."]}, "run_times": {"this_calculation": ["r²SCAN single point, 3 runs (8 atoms): from 7 s (16 k-points) to 21 s (3×3×3 k-mesh, spin-polarised) on 4 vCPUs, summing to 41 s.", "r²SCAN relaxation (8 atoms, 3×3×3 k-mesh, 6 steps): 9 s on 4 vCPUs (Intel Xeon).", "r²SCAN relaxation (8 atoms, 100 k-points, 2 steps): 10 s on 16 vCPUs (Intel Xeon).", "r²SCANh relaxation (8 atoms, 16 k-points, 4 steps): 24 s on 16 vCPUs (AMD EPYC).", "r²SCAN single point with band energies, 3 runs (8 atoms, 3×3×3 k-mesh): from 8 s (bands at 18 k-points) to 15 s (bands at 51 k-points) on 4 vCPUs (AMD EPYC), summing to 31 s.", "r²SCANh single point with band energies (8 atoms, 3×3×3 k-mesh, bands at 6 k-points): 17 s on 16 vCPUs (AMD EPYC).", "Together these used 19 vCPU-minutes."]}}